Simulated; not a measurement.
{"formula": "La4CSe2S", "space_group": "P2/m", "property": "band gap", "method": {"name": "HSE06, without phonons or spin–orbit coupling", "program": "dft", "known_error": "In our tests HSE06 closed several narrow gaps, of up to 0.3 eV, and an optical one of 0.75 eV. A zero can also be false where the real crystal has a lower symmetry."}, "notes": ["The calculation keeps the crystal's symmetry, so it could miss a gap that needs orbitals or charges to order, or atoms to pair."], "values": {"band_gap_eV": 0.0}, "structure": {"cell": {"a": 7.192, "b": 4.112, "c": 7.34, "beta": 108.7}, "sites": [["La", "2m", 0.2385, 0, 0.7765], ["La", "2n", 0.2208, 0.5, 0.2148], ["C", "1a", 0, 0, 0], ["Se", "1f", 0, 0.5, 0.5], ["Se", "1g", 0.5, 0, 0.5], ["S", "1e", 0.5, 0.5, 0]], "relaxed_in": "r²SCAN+rVV10", "starting_structure": "a calculated one from the Alexandria database"}, "ground_state": {"method": "r²SCAN+rVV10", "program": "dft", "energy_above_hull_meV_per_atom": 8, "band_gap_eV": 0.0, "magnetic_order": "none"}, "run_times": {"this_property": ["HSE06 single point with band energies (8 atoms, 80 k-points, bands at 9 k-points): 4.0 min on 16 vCPUs (AMD EPYC)."]}}